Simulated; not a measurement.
{"formula": "LaHfTaO6", "space_group": "P-31c", "property": "band gap under pressure", "method": {"name": "r²SCAN, from cells of slightly less and more volume with the shape and atoms relaxed, at 0 K", "program": "dft", "known_error": "In our tests of r²SCAN on nine mostly stiff crystals without moments, the gap's dE/d ln V was on average 1.0 eV from the measured one and its dE/dP 7 meV per GPa, though a soft crystal's error per GPa can be many times that."}, "notes": ["The slopes leave out spin–orbit coupling, which can change them.", "The remaining notes are on the crystal's structure and ground state.", "In a wide-gap oxide of Ti, V, Nb, Ta, Mo or W, the gap in r²SCAN is typically 0 to 15% below the measured edge of absorption, by our tests."], "structure": {"cell": {"a": 5.393, "c": 10.236}, "sites": [["La", "2b", 0, 0, 0], ["Hf", "2c", "1/3", "2/3", 0.25], ["Ta", "2d", "2/3", "1/3", 0.25], ["O", "12i", 0.0122, 0.3745, 0.6424]], "relaxed_in": "r²SCAN", "starting_structure": "a calculated one from the Alexandria database"}, "values": {"gap_slope_with_pressure_meV_per_GPa": 12.6, "gap_slope_with_log_volume_eV": -1.68, "least_direct_gap_slope_with_log_volume_eV": -1.28, "hydrostatic_bulk_modulus_GPa": 134}, "ground_state": {"method": "r²SCAN", "program": "dft", "energy_above_hull_meV_per_atom": 49, "band_gap_eV": 4.87, "band_gap_with_spin_orbit_eV": 4.81, "magnetic_order": "none"}, "notes_on_the_results": {"notes": ["With 2% less and more volume (steps of 0.02 in ln V), and the shape and atoms relaxed, the pressure changes by +2.76 and −2.59 GPa, which is a bulk modulus of 134 GPa. Each 1% of volume changes a by 0.17% and c by 0.66%.", "The r²SCAN gap changes by +30 meV when squeezed and by −38 meV when stretched, so dE/d ln V is −1.68 eV and dE/dP is 12.6 meV per GPa.", "The least direct gap changes by +23 meV when squeezed and by −28 meV when stretched, so its dE/d ln V is −1.28 eV and its dE/dP is 9.5 meV per GPa."]}, "run_times": {"this_property": ["r²SCAN relaxation in a fixed cell, 5 runs (18 atoms, 196 k-points): from 11 s (2 steps) to 17 s (4 steps) on 16 vCPUs (AMD EPYC), summing to 67 s.", "r²SCAN single point with band energies, 3 runs (18 atoms, 48 k-points, bands at 33 k-points): 15 to 16 s each on 4 vCPUs (AMD EPYC), summing to 46 s.", "Together these used 21 vCPU-minutes."]}}